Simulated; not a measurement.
{"formula": "Y2Ir7B3", "space_group": "P6/mmm", "property": "electric field gradients and quadrupole couplings", "method": {"name": "r²SCAN", "program": "dft", "known_error": "These runs use's own PAW data, which differ from the ground state's."}, "notes": ["The gradients are for atoms at rest. Vzz is the tensor's principal value of largest size. A coupling is the size of eQVzz/h, for the isotope's tabulated quadrupole moment Q (Stone, IAEA, INDC(NDS)-0833, 2021). A site's number counts its element's sites in the structure's order.", "Spin–orbit coupling is left out, which can move the gradients at and beside Ir. In our tests it moved some heavy elements' by next to nothing, and Bi's in Bi₂Se₃ by over half."], "caution": "Some of these results are doubtful; see the notes after them.", "values": {"sites": {"Y1": {"Vzz_1e21_V_per_m2": 10.6, "asymmetry": 0.0}, "Y2": {"Vzz_1e21_V_per_m2": 6.79, "asymmetry": 0.0}, "Y3": {"Vzz_1e21_V_per_m2": 7.18, "asymmetry": 0.0}, "Ir1": {"Vzz_1e21_V_per_m2": -2.47, "asymmetry": 0.0, "Vzz_axis": "along c", "isotope": "191Ir", "quadrupole_coupling_size_MHz": 48.8, "highest_NQR_line_MHz": 24.4}, "Ir2": {"Vzz_1e21_V_per_m2": -17.6, "asymmetry": 0.29, "Vzz_axis": "at right angles to c", "isotope": "191Ir", "quadrupole_coupling_size_MHz": 348, "highest_NQR_line_MHz": 176}, "Ir3": {"Vzz_1e21_V_per_m2": 13.9, "asymmetry": 0.43, "Vzz_axis": "along c", "isotope": "191Ir", "quadrupole_coupling_size_MHz": 274, "highest_NQR_line_MHz": 141}, "B1": {"Vzz_1e21_V_per_m2": -0.02}, "B2": {"Vzz_1e21_V_per_m2": -0.14, "asymmetry": 0.0, "isotope": "11B", "quadrupole_coupling_size_MHz": 0.134, "highest_NQR_line_MHz": 0.067}}}, "structure": {"cell": {"a": 5.478, "c": 13.289}, "sites": [["Y", "1a", 0, 0, 0], ["Y", "1b", 0, 0, 0.5], ["Y", "2e", 0, 0, 0.2618], ["Ir", "2c", "1/3", "2/3", 0], ["Ir", "6i", 0.5, 0, 0.163], ["Ir", "6i", 0.5, 0, 0.3876], ["B", "2d", "1/3", "2/3", 0.5], ["B", "4h", "1/3", "2/3", 0.2719]], "relaxed_in": "r²SCAN", "starting_structure": "a guess, made by putting other elements into another crystal's structure, and relaxing or resizing it with learned potentials"}, "ground_state": {"method": "r²SCAN", "program": "dft", "energy_above_hull_meV_per_atom": 34, "magnetic_order": "none"}, "notes_on_the_results": {"notes": ["At Ir1, a coarser mesh of k-points changes the gradient by 12%.", "By Löwdin's projections in the DFT code, Ir1's d orbitals hold 7.94 electrons, and dxy + dx²−y² − (dxz + dyz)/2 − dz² is +0.44, with z along the axis of Vzz; Ir2's d orbitals hold 7.90 electrons, and dxy + dx²−y² − (dxz + dyz)/2 − dz² is +0.23, with z along the axis of Vzz; Ir3's d orbitals hold 7.87 electrons, and dxy + dx²−y² − (dxz + dyz)/2 − dz² is +0.13, with z along the axis of Vzz. These counts move charge from anions to cations, so they compare only between sites with like neighbours, and to about 0.03 electron. A positive imbalance makes Vzz more positive, but uneven p orbitals, which aren't counted, often outweigh it.", "The gradient at Ir1, Ir2 and Ir3 is less sure than the known error says.", "At Y1, Y2, Y3, B1 and B2, a coarser mesh of k-points may change the gradient by up to a quarter, or by 0.04 × 10²¹ V/m² where it is small.", "At B1 the asymmetry comes out as 0.00, and 11B's coupling and highest NQR line as 0.016 and 0.008 MHz. Only Vzz is given as a value, and it shows only that the gradient is near zero, since in a metal so small a one may be mostly the k-mesh's noise."]}, "run_times": {"this_property": ["r²SCAN single point with electric field gradients (24 atoms, 720 k-points): 65 s on 4 vCPUs (Intel Xeon).", "r²SCAN single point with electric field gradients on a coarser k-mesh as a check (24 atoms, 324 k-points): 84 s on 4 vCPUs (Intel Xeon).", "r²SCAN single point (24 atoms, 324 k-points): 27 s on 16 vCPUs (Intel Xeon).", "Together these used 17 vCPU-minutes."]}}